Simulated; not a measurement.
{"formula": "CoNi3Si4", "space_group": "P2_1/m", "property": "surface energy and work function", "of": {"face": "(1 0 0)", "terminations": ["half a plane of Si, with Si at 0.71 Å and CoNi at 1.61 Å beneath it as cut", "half a plane of Si, with 2 Ni at 0.95 Å beneath it as cut"]}, "method": {"name": "r²SCAN on a slab", "program": "dft", "known_error": "In our r²SCAN tests, work functions were 0.2 eV too low on average and up to 0.7 (37 faces of 16 crystals), and five elements' mean surface energies within 21% of measurement; compounds' are untested."}, "notes": ["The slab has no spin, so any moment that Co or Ni would take up at the face is left out.", "The surface stress is rough: in our test on one face of a metal, it went from 0.8 to 1.9 N/m with the mesh and the thickness.", "The cut leaves half of one plane on each side, and a face that ends in a whole plane can have very different values.", "The cut breaks 28.5 Ni–Si (2.26 to 2.41 Å), 5.4 Co–Ni (2.64 to 2.66 Å), 5.4 Ni–Ni (2.64 to 2.65 Å), 5.4 Si–Si (2.66 Å) and 4.1 Co–Si (2.23 to 2.33 Å) bonds per nm², for the two new faces together.", "The slab's two sides differ, so its energy and stress are their means, and any pair of numbers is in the order of the terminations.", "The slab is bare and stoichiometric. A learned potential (PET-OMat) chose its cut and starting positions, from which r²SCAN relaxed it, with its middle held. A reconstruction may have been missed, and no other thickness was tried.", "The remaining notes are on the crystal's structure and ground state.", "r²SCAN puts the magnetic metals Cr, Fe and Co too low in energy beside many of their compounds, so one that has been made can seem unstable, most of all where that element is among its competing phases."], "values": {"mean_surface_energy_J_per_m2": 2.49, "work_function_eV": [4.7, 4.83], "mean_tensile_surface_stress_averaged_over_directions_N_per_m": 2.4, "outer_atoms_move_out_from_slab_middle_A": [{"Si": -0.24}, {"Si": -0.3}]}, "structure": {"cell": {"a": 5.123, "b": 3.259, "c": 11.304, "beta": 90.16}, "sites": [["Co", "2e", 0.0051, 0.25, 0.1546], ["Ni", "2e", 0.0079, 0.25, 0.654], ["Ni", "2e", 0.506, 0.25, 0.0947], ["Ni", "2e", 0.507, 0.25, 0.5963], ["Si", "2e", 0.1712, 0.25, 0.9612], ["Si", "2e", 0.1805, 0.25, 0.4609], ["Si", "2e", 0.6812, 0.25, 0.2866], ["Si", "2e", 0.691, 0.25, 0.7926]], "relaxed_in": "r²SCAN", "starting_structure": "an ordered model of a disordered alloy, made by putting other elements into a structure from the Materials Project or the Crystallography Open Database and relaxing it with the learned potential PET-OMat", "slab": {"atoms": 64, "thickness_A": 10.2, "surface_cell": {"a": 6.52, "b": 11.3, "gamma": 90.0}}}, "ground_state": {"method": "r²SCAN", "program": "dft", "energy_above_hull_meV_per_atom": 9, "magnetic_order": "none"}, "notes_on_the_results": {"notes": ["Another cut of this face gives 2.63 J/m², as the mean of its two sides.", "Another cut of this face gives 2.74 J/m²."]}, "run_times": {"this_property": ["The learned potential PET-OMat, first guess at the structure, which DFT may not use (16 atoms): 9 s on 4 vCPUs (Intel Xeon).", "The learned potential PET-OMat, screening and relaxations of candidate slabs, 3 runs (at most 112 atoms): from 51 s (1 face) to 4.9 min (15 faces) on 16 vCPUs (AMD EPYC), summing to 7.2 min.", "r²SCAN relaxation in a fixed cell, 5 runs (cell with vacuum): from 44 s (32 atoms, 48 k-points, 5 steps) to 2.6 min (64 atoms, 24 k-points, 6 steps) on 16 vCPUs, summing to 8.0 min.", "r²SCAN single point, 9 runs: from 30 s (16 atoms, 1,105 k-points) to 3.5 min (64 atoms, 55 k-points, cell with vacuum) on 16 vCPUs (AMD EPYC), summing to 11 min.", "Together these used 7.1 vCPU-hours.", "These runs were for 5 cuts of its faces together."]}}